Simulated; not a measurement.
{"formula": "KCuTiTeSeS", "space_group": "P2_1/m", "property": "electric field gradients and quadrupole couplings", "method": {"name": "r²SCAN", "program": "dft", "known_error": "In our tests on 74 crystals, 83 quadrupole couplings of various elements lay typically 10% from the measured ones, and within 25% four times in five, though small ones can be far off."}, "notes": ["The gradients are for atoms at rest. Vzz is the tensor's principal value of largest size. A coupling is the size of eQVzz/h, for the isotope's tabulated quadrupole moment Q (Stone, IAEA, INDC(NDS)-0833, 2021).", "Spin–orbit coupling is left out, which can move the gradients at and beside Te. In our tests it moved some heavy elements' by next to nothing, and Bi's in Bi₂Se₃ by over half.", "The remaining notes are on the crystal's structure and ground state.", "r²SCAN puts Cu's and Ag's filled d levels too high, so such a compound's gap is typically 0.6 to 1.1 eV too narrow, and can close."], "caution": "Some of these results are doubtful; see the notes after them.", "structure": {"cell": {"a": 8.39, "b": 3.812, "c": 9.644, "beta": 113.4}, "sites": [["K", "2e", 0.2102, 0.25, 0.2106], ["Cu", "2e", 0.4185, 0.25, 0.9011], ["Ti", "2e", 0.825, 0.25, 0.346], ["Te", "2e", 0.4078, 0.25, 0.6333], ["Se", "2e", 0.7427, 0.25, 0.0628], ["S", "2e", 0.9765, 0.25, 0.6291]], "relaxed_in": "r²SCAN", "starting_structure": "a calculated one from the Open Quantum Materials Database"}, "values": {"sites": {"K": {"Vzz_1e21_V_per_m2": -1.37, "asymmetry": 0.19, "isotope": "39K", "quadrupole_coupling_size_MHz": 1.99, "highest_NQR_line_MHz": 1.0}, "Cu": {"Vzz_1e21_V_per_m2": 1.79, "asymmetry": 0.46, "Vzz_axis": "at 88° to its shortest bond (to Se)", "isotope": "63Cu", "quadrupole_coupling_size_MHz": 9.52, "highest_NQR_line_MHz": 4.92}, "Ti": {"Vzz_1e21_V_per_m2": -2.24, "asymmetry": 0.58, "isotope": "49Ti", "quadrupole_coupling_size_MHz": 13.4, "highest_NQR_line_MHz": 2.76}, "Te": {"Vzz_1e21_V_per_m2": -11.4, "asymmetry": 0.04}, "Se": {"Vzz_1e21_V_per_m2": 8.8, "asymmetry": 0.84}, "S": {"Vzz_1e21_V_per_m2": -2.24, "asymmetry": 0.41, "isotope": "33S", "quadrupole_coupling_size_MHz": 3.76, "highest_NQR_line_MHz": 1.93}}}, "ground_state": {"method": "r²SCAN", "program": "dft", "energy_above_hull_meV_per_atom": 32, "magnetic_order": "none"}, "notes_on_the_results": {"notes": ["By Löwdin's projections, Cu's d orbitals hold 9.77 electrons, and dxy + dx²−y² − (dxz + dyz)/2 − dz² is +0.02, with z along the axis of Vzz. These counts move charge from anions to cations, so they compare only between sites with like neighbours, and to about 0.03 electron. A positive imbalance makes Vzz more positive, but uneven p orbitals, which aren't counted, often outweigh it.", "Where the asymmetry is near 1, Vzz's sign and axis say little."]}, "run_times": {"this_property": ["r²SCAN single point with electric field gradients (12 atoms, 140 k-points): 35 s on 4 vCPUs (Intel Xeon).", "r²SCAN single point (12 atoms, 140 k-points): 53 s on 4 vCPUs (Intel Xeon).", "Together these used 5.9 vCPU-minutes."]}}